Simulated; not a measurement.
{"material": "amorphous La₀.₈Nb₀.₂O₁.₇ on monolayer WS₂", "family": "amorphous insulators on monolayer channels", "design": {"channel": "WS2", "host": "La", "guest": "Nb", "share": 0.2, "nitrogen": 0}, "what": "one periodic stack of amorphous La₀.₈Nb₀.₂O₁.₇ and monolayer WS₂, with two interfaces", "formula": "La32Nb8W12H8O72S24", "method": "A stack is periodic, with one perfect trigonal prismatic sheet of 12 formula units between the two faces of a film of the insulator. The film was melted and quenched alone by the learned potential PET-MAD, with every mass set to 25 u, and four hydrogens on each face, which extra anions balance (two H₂O in an oxide). Restraints kept it within 21 Å, the anions apart, and each hydrogen on an anion near its face. That potential, with D3's dispersion, laid the sheet on the film and set the stack's height. Then r²SCAN+rVV10 relaxed its atoms for up to about eight steps at Γ, and r²SCAN at one other k-point lined up the sheet and the film's middle by the potentials at their atoms. The insulator's edges are medians over 6 cells of the glass alone, which PET-MAD quenched and r²SCAN relaxed. They are from PBE0 with 1/ε∞ of exact exchange, in one snapshot of PET-MAD's zero-point and 300 K vibrations. The sheet is cut from the 2H crystal, as r²SCAN+rVV10 relaxes that. Its edges are the free sheet's in HSE06, each moved as spin–orbit coupling moves r²SCAN's. The code is our DFT code, but for the crystal, the spin–orbit shifts and the glass's ε∞, which are VASP's.", "check_against_measurements": {"summary": "This method failed its check, against 20 barriers for holes by photoemission on MoS₂ and WS₂ of one or more layers. A change of insulator was 1.31 eV off (root mean square), where 0.5 was allowed and predicting no change gives 1.28. The values were 1.0 eV off, and the worst, one each of TiO₂ and ZnO, 2.5 eV. Three changes of channel on silica were 0.95 eV off, against 0.57. Six conduction edges by internal photoemission were from 0.4 eV too low to 1.4 eV too high. These figures are from before hydrogen was tethered to the anions in the melt. The channel's gap, which the barrier for electrons subtracts, is unchecked, as are the density, the permittivity and the bonds.", "properties": {}}, "caveats": ["The barriers rest on the dipoles of the film's faces, which the potential and the assumed amount of hydrogen set, and the standard errors leave that out. The potential feels no long-range field, and nothing keeps a film unpolarised. So a stack's barriers are for the film's middle, between faces whose own can differ by 2 eV. An insulator that is grown on a sheet may meet it quite differently, and its screening of the sheet's gap isn't included.", "A stack has a gap if r²SCAN gives it over 0.3 eV at its one k-point. The others are averaged in, and the mean is unsound if they are the majority.", "By our own rule, a cell is partly crystallised if its cations' strongest Bragg peak is over half a perfect crystal's. Glassy ones have 0.15 to 0.4 of it, and some lie between.", "The hybrid's gaps of these glasses can miss those of real films by about 2 eV either way. Silica's is 9.9 eV against a measured 8.9 (Afanas'ev and Stesmans, 2000).", "The quick quench leaves defects in some films, such as molecules of water, or silicon with under four anions."], "this_stack": {"electron_barrier_ev": 3.281, "hole_barrier_ev": 0.058, "r2scan_gap_at_one_k_point_ev": 1.226}, "mean_of_all_stacks": {"electron_barrier_ev": 3.035, "hole_barrier_ev": 0.305, "percent_with_a_gap": 100.0}, "partly_crystallised": false, "strongest_bragg_peak_of_the_cations": 0.435, "closest_pair_across_without_hydrogen": {"atoms": "S–O", "angstrom": 2.92}, "hydrogens_on_no_anion": 0, "oxygens_with_two_or_more_hydrogens": 1, "quench_ps": 15.0, "structure_from_learned_potential": {"lattice_angstrom": [[10.97, 0.0, 0.0], [-5.485, 9.5, 0.0], [0.0, 0.0, 24.3]], "sites_fractional": [["W", 0.1368, 0.6399, 0.048], ["S", 0.8036, 0.308, 0.984], ["S", 0.8046, 0.3085, 0.1118], ["W", 0.3057, 0.9741, 0.0483], ["S", 0.9718, 0.641, 0.9829], ["S", 0.9707, 0.6419, 0.1117], ["W", 0.1388, 0.1413, 0.0476], ["S", 0.806, 0.8085, 0.9819], ["S", 0.8034, 0.8068, 0.1105], ["W", 0.302, 0.4719, 0.0472], ["S", 0.973, 0.142, 0.9833], ["S", 0.9711, 0.1405, 0.112], ["W", 0.4709, 0.8084, 0.0472], ["S", 0.137, 0.474, 0.9829], ["S", 0.1374, 0.4737, 0.1122], ["W", 0.472, 0.3078, 0.0479], ["S", 0.1404, 0.9748, 0.9838], ["S", 0.1373, 0.9737, 0.1111], ["W", 0.6389, 0.6407, 0.0459], ["S", 0.3062, 0.3075, 0.9832], ["S", 0.3047, 0.3078, 0.1123], ["W", 0.8056, 0.9744, 0.0467], ["S", 0.4691, 0.6401, 0.983], ["S", 0.4704, 0.6392, 0.1089], ["W", 0.6379, 0.1405, 0.0481], ["S", 0.303, 0.8062, 0.9842], ["S", 0.3042, 0.8068, 0.1123], ["W", 0.8044, 0.4756, 0.0474], ["S", 0.4718, 0.1398, 0.9841], ["S", 0.4721, 0.1412, 0.1127], ["W", 0.9711, 0.8072, 0.047], ["S", 0.6372, 0.4732, 0.9823], ["S", 0.6379, 0.4762, 0.1114], ["W", 0.9717, 0.3077, 0.0477], ["S", 0.6376, 0.9747, 0.9825], ["S", 0.6399, 0.9737, 0.1114], ["O", 0.6431, 0.1014, 0.4848], ["O", 0.6178, 0.6955, 0.8668], ["La", 0.2153, 0.0138, 0.664], ["O", 0.7735, 0.392, 0.5023], ["La", 0.5865, 0.7546, 0.2221], ["La", 0.6198, 0.1261, 0.8517], ["La", 0.1061, 0.2571, 0.5829], ["O", 0.4238, 0.0521, 0.6211], ["O", 0.7179, 0.9055, 0.525], ["O", 0.3747, 0.1047, 0.4895], ["O", 0.8467, 0.8552, 0.2374], ["O", 0.306, 0.2884, 0.6476], ["La", 0.2962, 0.0866, 0.8147], ["Nb", 0.198, 0.0942, 0.4857], ["O", 0.1213, 0.9685, 0.2338], ["La", 0.9065, 0.6594, 0.6336], ["O", 0.8305, 0.5172, 0.7179], ["O", 0.1102, 0.9178, 0.444], ["O", 0.4966, 0.8981, 0.2339], ["Nb", 0.741, 0.9666, 0.3613], ["O", 0.8665, 0.2223, 0.8683], ["La", 0.4628, 0.292, 0.3088], ["O", 0.5441, 0.3879, 0.5604], ["O", 0.3662, 0.9296, 0.8651], ["O", 0.2106, 0.2502, 0.8425], ["O", 0.9161, 0.3231, 0.237], ["O", 0.1735, 0.4263, 0.3411], ["Nb", 0.8064, 0.0839, 0.4927], ["La", 0.7832, 0.6737, 0.3396], ["La", 0.6409, 0.7945, 0.6149], ["O", 0.151, 0.0126, 0.5593], ["La", 0.0935, 0.6935, 0.4059], ["O", 0.6248, 0.64, 0.4758], ["O", 0.7888, 0.73, 0.5818], ["O", 0.1548, 0.7743, 0.6337], ["O", 0.1372, 0.0857, 0.7465], ["La", 0.9277, 0.7081, 0.7874], ["O", 0.3913, 0.5673, 0.254], ["O", 0.7302, 0.1594, 0.6489], ["La", 0.2546, 0.8386, 0.2661], ["O", 0.9947, 0.0844, 0.493], ["O", 0.595, 0.571, 0.682], ["O", 0.1389, 0.4879, 0.5528], ["La", 0.2598, 0.6308, 0.6362], ["O", 0.9102, 0.4889, 0.335], ["La", 0.4078, 0.6291, 0.3509], ["O", 0.0656, 0.9093, 0.8571], ["O", 0.5406, 0.5011, 0.3553], ["La", 0.8587, 0.7824, 0.4881], ["Nb", 0.9286, 0.001, 0.7174], ["Nb", 0.8941, 0.4757, 0.2602], ["O", 0.8552, 0.0648, 0.299], ["La", 0.7757, 0.326, 0.4081], ["O", 0.0053, 0.0732, 0.648], ["O", 0.5755, 0.9431, 0.7947], ["O", 0.9564, 0.1728, 0.7552], ["O", 0.3494, 0.5212, 0.4379], ["La", 0.6371, 0.2279, 0.5743], ["O", 0.2364, 0.1939, 0.41], ["O", 0.4318, 0.3178, 0.7608], ["La", 0.4683, 0.7219, 0.4918], ["O", 0.8493, 0.6194, 0.4194], ["O", 0.3107, 0.8034, 0.4647], ["Nb", 0.4839, 0.4308, 0.6244], ["O", 0.5775, 0.8677, 0.4112], ["O", 0.3251, 0.9607, 0.7432], ["La", 0.8896, 0.3339, 0.6993], ["O", 0.2278, 0.2172, 0.2745], ["O", 0.436, 0.5615, 0.5955], ["O", 0.4377, 0.8072, 0.5793], ["La", 0.1293, 0.3348, 0.4288], ["La", 0.1033, 0.0226, 0.3424], ["O", 0.8595, 0.8989, 0.3898], ["La", 0.2794, 0.8849, 0.5475], ["O", 0.2983, 0.7712, 0.3472], ["O", 0.8889, 0.2337, 0.5421], ["La", 0.4444, 0.003, 0.4039], ["O", 0.426, 0.751, 0.7054], ["O", 0.642, 0.7957, 0.3163], ["O", 0.8563, 0.8964, 0.7903], ["O", 0.658, 0.2493, 0.7609], ["La", 0.5378, 0.0061, 0.7002], ["O", 0.5506, 0.267, 0.3962], ["O", 0.3709, 0.5485, 0.7964], ["La", 0.4645, 0.4404, 0.8585], ["La", 0.9797, 0.0892, 0.8489], ["O", 0.8901, 0.4429, 0.6059], ["La", 0.4973, 0.411, 0.4574], ["O", 0.5875, 0.3369, 0.6626], ["O", 0.1198, 0.4031, 0.6732], ["O", 0.2595, 0.2889, 0.5107], ["O", 0.6709, 0.5452, 0.7931], ["O", 0.5013, 0.2486, 0.8627], ["O", 0.6511, 0.09, 0.3456], ["O", 0.0755, 0.6059, 0.2375], ["O", 0.7329, 0.9149, 0.6972], ["O", 0.3362, 0.0451, 0.3236], ["O", 0.0119, 0.4633, 0.4511], ["O", 0.858, 0.1451, 0.4167], ["La", 0.2267, 0.3387, 0.7438], ["O", 0.014, 0.6709, 0.5285], ["La", 0.1612, 0.3757, 0.2523], ["O", 0.0436, 0.7943, 0.3294], ["La", 0.3107, 0.744, 0.7943], ["O", 0.6781, 0.324, 0.265], ["La", 0.607, 0.7369, 0.7682], ["La", 0.6895, 0.1235, 0.2518], ["O", 0.8022, 0.5926, 0.2408], ["O", 0.9614, 0.8359, 0.7028], ["O", 0.0851, 0.6365, 0.7854], ["Nb", 0.6248, 0.3969, 0.7376], ["Nb", 0.9655, 0.4823, 0.5293], ["H", 0.0162, 0.9252, 0.2283], ["H", 0.1657, 0.0738, 0.2378], ["H", 0.8603, 0.9379, 0.2581], ["H", 0.8583, 0.6893, 0.228], ["H", 0.6137, 0.7513, 0.8961], ["H", 0.0818, 0.8861, 0.8934], ["H", 0.9099, 0.2987, 0.8941], ["H", 0.3313, 0.9048, 0.9022]]}, "structure_after_r2scan": {"lattice_angstrom": [[10.97, 0.0, 0.0], [-5.485, 9.5, 0.0], [0.0, 0.0, 24.3]], "sites_fractional": [["W", 0.0881, 0.5708, 0.0501], ["S", 0.7534, 0.2388, 0.9849], ["S", 0.7544, 0.237, 0.1135], ["W", 0.2559, 0.9039, 0.051], ["S", 0.9217, 0.5705, 0.985], ["S", 0.9203, 0.5689, 0.1146], ["W", 0.089, 0.0711, 0.0502], ["S", 0.7577, 0.7368, 0.9836], ["S", 0.7536, 0.738, 0.113], ["W", 0.2541, 0.4032, 0.0492], ["S", 0.9251, 0.0724, 0.984], ["S", 0.9203, 0.0709, 0.1133], ["W", 0.4214, 0.7376, 0.0479], ["S", 0.0886, 0.4055, 0.9846], ["S", 0.0878, 0.4029, 0.114], ["W", 0.4214, 0.2382, 0.0503], ["S", 0.0891, 0.9029, 0.9871], ["S", 0.0867, 0.9024, 0.1147], ["W", 0.589, 0.5715, 0.0482], ["S", 0.2555, 0.2368, 0.9851], ["S", 0.2545, 0.2381, 0.115], ["W", 0.757, 0.9045, 0.0472], ["S", 0.4199, 0.5688, 0.9839], ["S", 0.4221, 0.5711, 0.1127], ["W", 0.5873, 0.0717, 0.0488], ["S", 0.2532, 0.7376, 0.985], ["S", 0.2569, 0.7365, 0.1147], ["W", 0.7539, 0.4047, 0.0496], ["S", 0.4197, 0.0719, 0.9857], ["S", 0.4232, 0.0721, 0.1153], ["W", 0.9208, 0.7357, 0.0501], ["S", 0.5872, 0.4034, 0.9847], ["S", 0.5886, 0.4066, 0.1144], ["W", 0.9215, 0.2377, 0.0486], ["S", 0.5886, 0.9057, 0.9831], ["S", 0.5909, 0.9055, 0.1108], ["O", 0.6665, 0.1218, 0.48], ["O", 0.6054, 0.705, 0.8721], ["La", 0.2244, 0.0263, 0.6641], ["O", 0.7882, 0.4108, 0.5006], ["La", 0.5828, 0.7668, 0.2216], ["La", 0.6346, 0.1357, 0.8457], ["La", 0.1219, 0.2691, 0.5836], ["O", 0.4303, 0.066, 0.6204], ["O", 0.7478, 0.9321, 0.524], ["O", 0.4027, 0.1281, 0.4937], ["O", 0.8466, 0.8973, 0.2158], ["O", 0.3234, 0.3038, 0.6478], ["La", 0.3104, 0.0964, 0.8149], ["Nb", 0.2278, 0.1225, 0.487], ["O", 0.1476, 0.0163, 0.23], ["La", 0.9192, 0.6689, 0.6354], ["O", 0.8505, 0.5277, 0.7216], ["O", 0.14, 0.9446, 0.4443], ["O", 0.512, 0.9296, 0.2267], ["Nb", 0.7682, 0.9985, 0.3585], ["O", 0.8756, 0.229, 0.876], ["La", 0.4827, 0.3196, 0.3076], ["O", 0.5688, 0.4122, 0.5609], ["O", 0.3835, 0.935, 0.8675], ["O", 0.2294, 0.2673, 0.844], ["O", 0.9271, 0.3606, 0.2298], ["O", 0.1832, 0.4648, 0.3506], ["Nb", 0.8324, 0.1093, 0.4898], ["La", 0.8016, 0.6976, 0.3435], ["La", 0.6667, 0.8237, 0.6132], ["O", 0.1653, 0.0317, 0.5593], ["La", 0.1173, 0.7179, 0.4049], ["O", 0.6559, 0.6717, 0.4739], ["O", 0.8082, 0.749, 0.5836], ["O", 0.1688, 0.7871, 0.6355], ["O", 0.1451, 0.0958, 0.75], ["La", 0.9387, 0.7236, 0.7905], ["O", 0.383, 0.5906, 0.2565], ["O", 0.7341, 0.1579, 0.6419], ["La", 0.2625, 0.8675, 0.2665], ["O", 0.0237, 0.1154, 0.4925], ["O", 0.6159, 0.5754, 0.687], ["O", 0.1551, 0.5016, 0.5485], ["La", 0.2769, 0.6425, 0.6325], ["O", 0.9007, 0.5136, 0.3261], ["La", 0.4286, 0.6588, 0.353], ["O", 0.0798, 0.9317, 0.8597], ["O", 0.5596, 0.5304, 0.3533], ["La", 0.8882, 0.8085, 0.4909], ["Nb", 0.9386, 0.0107, 0.7188], ["Nb", 0.8871, 0.506, 0.251], ["O", 0.8936, 0.1016, 0.2982], ["La", 0.8013, 0.3523, 0.4059], ["O", 0.0147, 0.0889, 0.6498], ["O", 0.5812, 0.9461, 0.7946], ["O", 0.9675, 0.1874, 0.7555], ["O", 0.3812, 0.5508, 0.4407], ["La", 0.6412, 0.2363, 0.5697], ["O", 0.2611, 0.2239, 0.4136], ["O", 0.4488, 0.328, 0.7626], ["La", 0.5019, 0.7586, 0.4902], ["O", 0.874, 0.6414, 0.4205], ["O", 0.3321, 0.8246, 0.4627], ["Nb", 0.504, 0.4472, 0.6253], ["O", 0.6027, 0.8961, 0.4072], ["O", 0.3329, 0.969, 0.7437], ["La", 0.8927, 0.3331, 0.6936], ["O", 0.2441, 0.249, 0.2785], ["O", 0.4618, 0.5848, 0.6003], ["O", 0.4595, 0.832, 0.5785], ["La", 0.1582, 0.3711, 0.44], ["La", 0.1223, 0.0536, 0.3466], ["O", 0.8789, 0.9243, 0.3896], ["La", 0.2875, 0.8966, 0.5465], ["O", 0.3203, 0.8024, 0.3446], ["O", 0.9113, 0.2599, 0.5384], ["La", 0.466, 0.0307, 0.4031], ["O", 0.4348, 0.7583, 0.7046], ["O", 0.6664, 0.8315, 0.3106], ["O", 0.864, 0.9088, 0.7925], ["O", 0.6694, 0.2571, 0.7584], ["La", 0.5409, 0.0113, 0.6955], ["O", 0.5742, 0.2953, 0.3943], ["O", 0.378, 0.5555, 0.7942], ["La", 0.4749, 0.449, 0.8558], ["La", 0.9977, 0.1086, 0.8464], ["O", 0.9041, 0.4549, 0.6056], ["La", 0.5269, 0.4404, 0.458], ["O", 0.6067, 0.3484, 0.6619], ["O", 0.132, 0.4164, 0.6717], ["O", 0.2904, 0.3135, 0.5155], ["O", 0.6844, 0.5581, 0.7959], ["O", 0.513, 0.2527, 0.8667], ["O", 0.6775, 0.1213, 0.3431], ["O", 0.0615, 0.6502, 0.2277], ["O", 0.7438, 0.9284, 0.6989], ["O", 0.3539, 0.0743, 0.3229], ["O", 0.029, 0.4905, 0.4503], ["O", 0.887, 0.1734, 0.4141], ["La", 0.2393, 0.3499, 0.741], ["O", 0.0289, 0.6877, 0.5309], ["La", 0.1551, 0.3937, 0.2653], ["O", 0.064, 0.8256, 0.3285], ["La", 0.3179, 0.7532, 0.7941], ["O", 0.6791, 0.3416, 0.2496], ["La", 0.6147, 0.7463, 0.7676], ["La", 0.7114, 0.1485, 0.2501], ["O", 0.7877, 0.6241, 0.2393], ["O", 0.9712, 0.8487, 0.7041], ["O", 0.0944, 0.6591, 0.8078], ["Nb", 0.6424, 0.414, 0.7364], ["Nb", 0.9774, 0.4968, 0.5291], ["H", 0.0476, 0.976, 0.2198], ["H", 0.1881, 0.1196, 0.243], ["H", 0.8714, 0.9695, 0.2444], ["H", 0.8403, 0.7226, 0.2272], ["H", 0.5763, 0.7643, 0.8903], ["H", 0.0953, 0.8988, 0.8944], ["H", 0.9338, 0.3275, 0.8845], ["H", 0.332, 0.9152, 0.9015]]}, "definitions": "The barrier for holes is the channel's valence edge less the insulator's, and that for electrons is the insulator's conduction edge less the channel's. By our own rule, the glass's valence edge passes over one filled level for every 20 anions, which in oxides usually puts it 0.2 to 0.7 eV under the highest, and with nitrogen can put it further. Its conduction edge passes over up to as many empty levels that are spread over fewer than ten atoms.", "run_times": ["r²SCAN and HSE06 on the channel in our DFT code, 2 runs (3 to 12 atoms): 22 to 28 s each on 16 vCPUs (AMD EPYC, Intel Xeon).", "melt, quench and vibrations of the glass with PET-MAD, 6 runs (92 atoms): 1,123 to 1,785 s each on 4 vCPUs (AMD EPYC, Intel Xeon).", "r²SCAN relaxation of the glass in our DFT code, 6 runs (92 atoms): 192 to 1,268 s each on 16 vCPUs (AMD EPYC, Intel Xeon).", "levels of the glass in our DFT code, once with HSE06 and twice with dielectric-dependent PBE0, 6 runs (92 atoms): 231 to 415 s each on 16 vCPUs (AMD EPYC, Intel Xeon).", "melt and quench of the film with PET-MAD, 16 runs (120 atoms): 794 to 2,094 s each on 4 vCPUs (AMD EPYC, Intel Xeon).", "relaxation of the sheet on the film with PET-MAD and D3, 16 runs (156 atoms): 284 to 570 s each on 4 vCPUs (AMD EPYC, Intel Xeon).", "r²SCAN+rVV10 relaxation of the stack in our DFT code, 16 runs (156 atoms): 83 to 172 s each on 16 vCPUs (AMD EPYC, Intel Xeon)."]}